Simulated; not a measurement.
{"series": "As on Al's site in AlP, at each charge, as a scatterer of heat", "what_changes": "the charge", "about": "These values are gathered from the members' own records, and the series may have further members that aren't given here. A pair of members is compared in the methods that have both. The methods disagree on it if two put it in opposite orders, each by more than any stated margin, and it's otherwise too close to tell if one is within that margin. Signs are counted likewise. A percentage is null where the mean size is within the margin. Agreement between methods doesn't show that they're right.", "quantities": [{"quantity": "the thermal resistivity that 1e20 defects per cm³ add at 300 K, in m K/kW", "methods_and_checks": ["Each value is from VASP's force constants in that method, our T-matrix for one defect, and phono3py's Boltzmann equation, with our own sum over the three lowest branches. HSE06 and PBEsol take part of their force constants from r²SCAN, so the three aren't independent. Scattering by free carriers is left out, and for dopants that give them the measured added resistivity is typically four times r²SCAN's. For other impurities r²SCAN's is typically off by a factor of 1.6, either way. Both missed our pass mark of 1.5. Defects nearly always lower the conductivity, so the tally of signs says little here."], "members": [{"member": "a charge of +2", "r²SCAN": 7.32, "HSE06": 6.79, "PBEsol": 7.4}, {"member": "a charge of 0", "r²SCAN": 16.7, "HSE06": 17.4, "PBEsol": 16.8}], "agreement": {"all methods": {"on_each_member's_sign": {"agree": 2, "disagree": 0}, "on_each_pair's_order": {"agree": 1, "disagree": 0}}, "HSE06 against r²SCAN": {"on_each_member's_sign": {"agree": 2, "disagree": 0}, "on_each_pair's_order": {"agree": 1, "disagree": 0}, "mean_difference": 0.085, "mean_absolute_difference_as_percent_of_the_mean_size": 5.1, "mean_absolute_difference_in_changes_between_members_as_percent_of_their_mean_size": 13.1}, "PBEsol against r²SCAN": {"on_each_member's_sign": {"agree": 2, "disagree": 0}, "on_each_pair's_order": {"agree": 1, "disagree": 0}, "mean_difference": 0.09, "mean_absolute_difference_as_percent_of_the_mean_size": 0.7, "mean_absolute_difference_in_changes_between_members_as_percent_of_their_mean_size": 0.2}}}, {"quantity": "the fall in the conductivity, as a mean over directions, at 300 K with 1e20 defects per cm³, in per cent", "methods_and_checks": ["Each value is from VASP's force constants in that method, our T-matrix for one defect, and phono3py's Boltzmann equation, with our own sum over the three lowest branches. HSE06 and PBEsol take part of their force constants from r²SCAN, so the three aren't independent. Scattering by free carriers is left out, and for dopants that give them the measured added resistivity is typically four times r²SCAN's. For other impurities r²SCAN's is typically off by a factor of 1.6, either way. Both missed our pass mark of 1.5. Defects nearly always lower the conductivity, so the tally of signs says little here."], "members": [{"member": "a charge of +2", "r²SCAN": 44.0, "HSE06": 42.1, "PBEsol": 38.4}, {"member": "a charge of 0", "r²SCAN": 64.1, "HSE06": 65.1, "PBEsol": 58.6}], "agreement": {"margin": 1.0, "all methods": {"on_each_member's_sign": {"agree": 2, "disagree": 0}, "on_each_pair's_order": {"agree": 1, "disagree": 0}}, "HSE06 against r²SCAN": {"on_each_member's_sign": {"agree": 2, "disagree": 0}, "on_each_pair's_order": {"agree": 1, "disagree": 0}, "mean_difference": -0.45, "mean_absolute_difference_as_percent_of_the_mean_size": 2.7, "mean_absolute_difference_in_changes_between_members_as_percent_of_their_mean_size": 14.4}, "PBEsol against r²SCAN": {"on_each_member's_sign": {"agree": 2, "disagree": 0}, "on_each_pair's_order": {"agree": 1, "disagree": 0}, "mean_difference": -5.55, "mean_absolute_difference_as_percent_of_the_mean_size": 10.3, "mean_absolute_difference_in_changes_between_members_as_percent_of_their_mean_size": 0.5}}}, {"quantity": "the guest's mean stiffness against being moved alone, as a change in per cent from that of the atom that it replaces", "methods_and_checks": ["Each value is from VASP's force constants in that method, our T-matrix for one defect, and phono3py's Boltzmann equation, with our own sum over the three lowest branches. HSE06 and PBEsol take part of their force constants from r²SCAN, so the three aren't independent. Scattering by free carriers is left out, and for dopants that give them the measured added resistivity is typically four times r²SCAN's. For other impurities r²SCAN's is typically off by a factor of 1.6, either way. Both missed our pass mark of 1.5."], "members": [{"member": "a charge of +2", "r²SCAN": 14.0, "HSE06": 24.0, "PBEsol": 15.0}, {"member": "a charge of 0", "r²SCAN": -22.0, "HSE06": -16.0, "PBEsol": -17.0}], "agreement": {"margin": 2.0, "all methods": {"on_each_member's_sign": {"agree": 2, "disagree": 0}, "on_each_pair's_order": {"agree": 1, "disagree": 0}}, "HSE06 against r²SCAN": {"on_each_member's_sign": {"agree": 2, "disagree": 0}, "on_each_pair's_order": {"agree": 1, "disagree": 0}, "mean_difference": 8.0, "mean_absolute_difference_as_percent_of_the_mean_size": 44.4, "mean_absolute_difference_in_changes_between_members_as_percent_of_their_mean_size": 11.1}, "PBEsol against r²SCAN": {"on_each_member's_sign": {"agree": 2, "disagree": 0}, "on_each_pair's_order": {"agree": 1, "disagree": 0}, "mean_difference": 3.0, "mean_absolute_difference_as_percent_of_the_mean_size": 16.7, "mean_absolute_difference_in_changes_between_members_as_percent_of_their_mean_size": 11.1}}}]}